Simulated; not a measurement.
{"material": "amorphous SiO₂/largely crystalline HfO₂ with an oxide layer of 75% Ca and 25% Na", "family": "dipole layers between amorphous silica and largely crystalline hafnia", "design": {"dopant": "Ca", "codopant": "Na", "share": 25}, "added_cations_1e14_per_cm2": {"Ca": 5.44, "Na": 1.81}, "method": "Learned potentials made this structure. NEP89 quenched the two films, and PET-MAD relaxed them, and then, with every mass set to 25 u, melted the middle of the stack at 5000 K, held it at 3200 K for 4.5 ps, cooled it to 1400 K in 9 ps and then to 100 K, and relaxed it. r²SCAN at 500 eV (PAW, Γ point, dipole correction) then relaxed it for up to 12 steps, towards 0.12 eV/Å. Atoms tagged 0 stayed where the potentials put them, and those tagged 2 moved as one body. The undoped stacks' and crystalline oxides' values were calculated beforehand in the DFT code, with the same PAW files. A threshold shift is the vacuum step of a blank, which is the same stack with a layer of HfO₂, less this stack's.", "check_against_measurements": "This method missed its check: for six elements, differences between mean shifts were 0.32 V off, where 0.25 was allowed and predicting no change gives 0.44. That supports a large change's direction, and not its size. The other quantities are unchecked. No measured shift was compared for Ca. No measured shift was compared for Na.", "limits": "There is no silicon channel, gate metal or fixed charge, and the layer was put at the interface by hand. The potentials have no explicit long-range electrostatics. PET-MAD's energies favour large dipoles more than r²SCAN's do, so it probably exaggerates differences between layers. The slab's free faces can set its gap. The melt's height is fixed by an assumed volume for each oxide, which the added thickness mostly repeats.", "note": "This is one small glass. Its step scatters from glass to glass by 0.6 to 1.2 V, depending on the layer, so only the mean of many is a prediction. A state's shares are as the DFT code divides it among the atoms, and another division would give other shares.", "zero_of_the_shifts": "The blank only adds HfO₂ to HfO₂, which should shift nothing, yet its vacuum step lies 0.26 ± 0.05 V from that of the stack with no layer, for an unknown cause. So the zero of these shifts is unsure by about that much, and those from the blank were mostly more negative than the measured ones.", "threshold_shift_of_all_cells_V": {"mean": -1.138, "standard_error": 0.086, "cells": 128, "mean_from_the_stack_with_no_layer": -0.874}, "r2SCAN": {"vacuum_step_hafnia_less_silica_eV": -0.164, "slab_gap_eV": 3.904, "highest_filled_state_shares": {"Si": 0.0, "O": 0.93, "Hf": 0.01, "Na": 0.0, "Ca": 0.05}, "lowest_empty_state_shares": {"Si": 0.15, "O": 0.62, "Hf": 0.06, "Na": 0.11, "Ca": 0.06}, "threshold_shift_V": -1.701, "largest_force_left_eV_per_angstrom": 0.073, "dopants": {"Ca": {"effective_coordination_number": 4.54, "oxygen_bond_angstrom": 2.305, "share_of_its_oxygens_on_Si": 0.43, "share_of_its_oxygens_on_Hf": 0.57}, "Na": {"effective_coordination_number": 3.28, "oxygen_bond_angstrom": 2.461, "share_of_its_oxygens_on_Si": 0.83, "share_of_its_oxygens_on_Hf": 0.17}}, "Si_O_Si_bridges": 45, "oxygens_on_one_Si": 6, "O_O_bonds": 0}, "structure_from_the_learned_potentials": {"cell_angstrom": [10.5, 10.5, 29.0], "elements": "Si O O O O Si O Si O O O O O O O O Si O O O O Si Si O Si Si Si Si O O O O O O O O O Si O O O Si Si O O O Si O Si Si Si Si O O Si O O O O O O O Si Si O O Si Si O Si O O O O O O O Hf O O O O O O Hf Hf Hf Hf Hf Hf Hf O O Hf Hf Hf Hf Hf Hf Hf Hf Hf Hf O O O O O Hf O O O Hf O O Hf O O O O O O O O O O O O O Hf O O Hf O O O O O Hf O O O O O O Na O O Ca Ca O Ca O Ca O Ca Ca O Na", "tags": "000001100110010111111111100010001000000110111110011101001001010011111110221112121112121112222121111112212212211121221112221222122211222211122112111111111111111", "positions_angstrom": [[9.438, 1.567, 7.558], [3.667, 6.087, 7.717], [10.252, 8.343, 5.937], [7.912, 2.169, 7.711], [0.241, 3.894, 8.839], [0.076, 6.581, 12.056], [5.372, 2.833, 13.68], [0.986, 3.529, 7.466], [6.335, 0.138, 7.472], [4.537, 7.665, 14.197], [4.218, 0.752, 11.167], [3.45, 8.221, 9.24], [4.907, 9.695, 5.58], [1.358, 2.279, 10.844], [9.073, 8.654, 8.437], [2.447, 9.547, 12.245], [9.158, 4.132, 12.408], [6.693, 1.529, 11.789], [0.083, 3.441, 12.912], [4.362, 10.444, 13.697], [1.131, 6.929, 13.131], [6.028, 7.596, 11.034], [6.898, 2.109, 13.319], [9.3, 5.716, 12.736], [10.09, 4.908, 9.875], [6.342, 1.71, 7.827], [2.511, 9.424, 8.65], [1.383, 8.343, 6.141], [9.041, 4.01, 10.781], [2.467, 2.821, 7.588], [5.47, 8.047, 7.521], [5.261, 2.635, 7.011], [9.904, 7.827, 11.122], [9.355, 0.16, 6.777], [1.267, 4.969, 6.791], [10.402, 2.577, 6.702], [9.43, 6.233, 9.177], [3.481, 10.419, 5.992], [10.253, 1.352, 8.952], [1.83, 10.407, 9.688], [5.351, 6.704, 9.835], [2.72, 5.62, 6.471], [4.387, 3.733, 12.658], [6.346, 6.769, 12.391], [5.884, 1.81, 9.349], [7.448, 0.935, 14.214], [1.41, 2.661, 12.418], [7.583, 8.795, 6.192], [6.082, 9.27, 6.657], [5.394, 1.819, 10.845], [4.082, 9.975, 12.206], [8.966, 7.69, 9.76], [2.229, 6.995, 5.707], [0.248, 9.602, 13.9], [9.071, 9.065, 6.848], [2.196, 9.582, 5.422], [0.029, 0.144, 11.431], [1.453, 8.596, 7.747], [3.56, 4.339, 5.804], [7.481, 8.042, 10.395], [3.37, 10.364, 7.632], [0.67, 5.517, 10.924], [4.518, 7.212, 8.53], [3.714, 2.834, 6.491], [7.918, 3.439, 13.199], [5.986, 5.616, 14.913], [1.034, 10.262, 12.71], [5.358, 6.413, 13.677], [5.105, 8.868, 11.508], [0.708, 0.946, 10.162], [4.846, 3.324, 11.171], [3.457, 1.497, 5.561], [0.347, 9.849, 21.552], [3.851, 2.075, 21.76], [0.448, 5.988, 17.903], [9.947, 0.632, 18.084], [0.361, 8.503, 17.817], [7.35, 0.603, 23.14], [5.626, 3.422, 19.983], [7.346, 9.849, 21.553], [9.227, 2.84, 16.083], [5.631, 5.97, 19.834], [2.191, 3.451, 19.902], [5.598, 7.01, 23.571], [7.341, 4.858, 19.455], [3.849, 0.601, 23.139], [9.025, 2.396, 17.977], [7.265, 9.915, 19.382], [2.142, 7.266, 18.02], [2.098, 8.44, 22.036], [9.099, 3.193, 22.056], [9.097, 4.567, 23.525], [2.1, 1.753, 23.576], [9.136, 7.133, 17.786], [5.599, 8.44, 22.036], [0.415, 9.87, 19.312], [2.268, 2.256, 17.655], [5.639, 2.124, 18.428], [5.61, 7.367, 18.344], [3.867, 4.787, 19.498], [3.749, 10.101, 19.283], [7.348, 5.859, 23.15], [3.848, 5.86, 23.15], [5.638, 8.655, 19.898], [9.098, 7.009, 23.571], [5.597, 9.814, 23.503], [2.192, 6.655, 16.099], [2.096, 4.567, 23.525], [5.6, 3.192, 22.057], [4.134, 1.007, 17.625], [1.449, 1.27, 13.283], [2.03, 0.69, 19.173], [0.348, 5.859, 23.149], [7.162, 6.128, 17.796], [3.846, 4.6, 21.571], [0.349, 0.603, 23.139], [7.395, 1.031, 18.159], [2.834, 3.268, 12.883], [1.717, 0.935, 16.292], [0.347, 4.601, 21.569], [5.598, 4.568, 23.524], [7.349, 4.602, 21.57], [2.123, 8.694, 19.832], [0.349, 2.078, 21.76], [9.101, 9.812, 23.504], [2.097, 7.009, 23.569], [4.086, 3.506, 17.925], [3.849, 7.323, 21.754], [0.347, 7.323, 21.752], [9.099, 8.438, 22.036], [9.08, 5.947, 19.491], [5.497, 0.633, 19.769], [2.1, 3.192, 22.056], [9.099, 1.752, 23.578], [7.348, 7.322, 21.753], [7.35, 2.077, 21.761], [9.056, 3.4, 19.852], [7.177, 3.534, 17.864], [0.46, 4.72, 19.472], [5.601, 1.752, 23.578], [2.1, 9.814, 23.504], [2.174, 5.96, 19.627], [9.068, 8.991, 19.871], [3.844, 9.848, 21.551], [4.028, 6.143, 17.905], [5.9, 9.591, 15.04], [9.197, 6.282, 16.066], [4.328, 5.281, 13.008], [2.336, 8.106, 14.448], [10.172, 0.658, 15.614], [3.908, 8.651, 17.876], [3.896, 5.106, 15.962], [2.421, 3.454, 15.921], [3.25, 1.584, 14.828], [7.266, 8.642, 17.815], [0.567, 4.895, 15.9], [7.706, 4.677, 15.844], [0.469, 3.311, 18.001], [8.485, 9.881, 12.412]]}, "structure_after_r2SCAN": {"cell_angstrom": [10.5, 10.5, 29.0], "elements": "Si O O O O Si O Si O O O O O O O O Si O O O O Si Si O Si Si Si Si O O O O O O O O O Si O O O Si Si O O O Si O Si Si Si Si O O Si O O O O O O O Si Si O O Si Si O Si O O O O O O O Hf O O O O O O Hf Hf Hf Hf Hf Hf Hf O O Hf Hf Hf Hf Hf Hf Hf Hf Hf Hf O O O O O Hf O O O Hf O O Hf O O O O O O O O O O O O O Hf O O Hf O O O O O Hf O O O O O O Na O O Ca Ca O Ca O Ca O Ca Ca O Na", "tags": "000001100110010111111111100010001000000110111110011101001001010011111110221112121112121112222121111112212212211121221112221222122211222211122112111111111111111", "positions_angstrom": [[9.438, 1.567, 7.558], [3.667, 6.087, 7.717], [10.252, 8.343, 5.937], [7.912, 2.169, 7.711], [0.241, 3.894, 8.839], [0.196, 6.618, 12.029], [5.445, 2.917, 13.654], [0.986, 3.529, 7.466], [6.335, 0.138, 7.472], [5.026, 7.691, 14.284], [4.36, 0.834, 11.224], [3.45, 8.221, 9.24], [4.907, 9.695, 5.58], [1.452, 2.302, 10.788], [9.073, 8.654, 8.437], [2.578, 9.569, 12.155], [9.287, 4.154, 12.432], [6.821, 1.68, 11.79], [0.199, 3.416, 12.856], [4.45, 10.341, 13.695], [1.319, 7.028, 13.013], [6.096, 7.601, 10.969], [6.976, 2.21, 13.343], [9.483, 5.727, 12.792], [10.12, 4.931, 9.875], [6.342, 1.71, 7.827], [2.511, 9.424, 8.65], [1.383, 8.343, 6.141], [9.088, 4.056, 10.814], [2.467, 2.821, 7.588], [5.47, 8.047, 7.521], [5.261, 2.635, 7.011], [9.938, 7.83, 11.114], [9.355, 0.16, 6.777], [1.267, 4.969, 6.791], [10.402, 2.577, 6.702], [9.43, 6.233, 9.177], [3.481, 10.419, 5.992], [10.253, 1.352, 8.952], [1.829, 10.415, 9.669], [5.363, 6.692, 9.813], [2.72, 5.62, 6.471], [4.487, 3.863, 12.652], [6.537, 6.737, 12.256], [5.913, 1.843, 9.35], [7.384, 1.031, 14.29], [1.552, 2.702, 12.36], [7.583, 8.795, 6.192], [6.082, 9.27, 6.657], [5.507, 1.926, 10.869], [4.209, 9.996, 12.168], [8.996, 7.697, 9.759], [2.229, 6.995, 5.707], [0.486, 9.685, 13.954], [9.071, 9.065, 6.848], [2.196, 9.582, 5.422], [0.129, 0.207, 11.497], [1.453, 8.596, 7.747], [3.56, 4.339, 5.804], [7.5, 8.063, 10.29], [3.37, 10.364, 7.632], [0.737, 5.547, 10.876], [4.518, 7.212, 8.53], [3.714, 2.834, 6.491], [8.068, 3.476, 13.261], [6.527, 5.582, 14.767], [1.218, 10.315, 12.709], [5.75, 6.432, 13.663], [5.169, 8.858, 11.456], [0.734, 0.974, 10.166], [4.952, 3.44, 11.165], [3.457, 1.497, 5.561], [1.085, 10.004, 21.472], [4.59, 2.23, 21.68], [1.135, 6.177, 17.871], [10.607, 0.8, 18.206], [1.062, 8.706, 17.676], [8.088, 0.758, 23.061], [6.353, 3.573, 19.893], [8.084, 10.003, 21.474], [9.922, 2.907, 16.018], [6.337, 6.138, 19.762], [2.916, 3.587, 19.8], [6.336, 7.164, 23.492], [8.035, 5.008, 19.385], [4.588, 0.756, 23.059], [9.704, 2.562, 17.92], [8.02, 10.062, 19.307], [2.842, 7.394, 17.924], [2.836, 8.595, 21.956], [9.837, 3.348, 21.976], [9.835, 4.722, 23.445], [2.838, 1.908, 23.496], [9.822, 7.287, 17.724], [6.337, 8.594, 21.956], [1.155, 9.986, 19.276], [2.969, 2.395, 17.68], [6.352, 2.257, 18.344], [6.327, 7.512, 18.264], [4.583, 4.942, 19.425], [4.498, 10.235, 19.201], [8.086, 6.014, 23.071], [4.586, 6.015, 23.07], [6.375, 8.823, 19.802], [9.836, 7.163, 23.491], [6.335, 9.969, 23.423], [2.819, 6.711, 16.024], [2.834, 4.722, 23.445], [6.338, 3.346, 21.977], [4.827, 1.138, 17.575], [1.719, 1.319, 13.226], [2.762, 0.818, 19.163], [1.086, 6.014, 23.069], [7.846, 6.262, 17.7], [4.584, 4.754, 21.491], [1.087, 0.758, 23.059], [8.097, 1.164, 18.056], [2.913, 3.452, 12.799], [2.338, 1.006, 16.377], [1.085, 4.756, 21.49], [6.336, 4.722, 23.445], [8.087, 4.756, 21.49], [2.87, 8.809, 19.72], [1.087, 2.233, 21.681], [9.839, 9.967, 23.424], [2.835, 7.164, 23.49], [4.783, 3.65, 17.852], [4.587, 7.478, 21.674], [1.086, 7.477, 21.673], [9.837, 8.593, 21.956], [9.763, 6.102, 19.42], [6.233, 0.79, 19.693], [2.838, 3.346, 21.976], [9.838, 1.906, 23.498], [8.086, 7.477, 21.673], [8.088, 2.232, 21.682], [9.764, 3.568, 19.785], [7.886, 3.682, 17.785], [1.15, 4.883, 19.41], [6.339, 1.907, 23.498], [2.838, 9.969, 23.425], [2.887, 6.1, 19.542], [9.807, 9.085, 19.806], [4.582, 10.003, 21.471], [4.727, 6.303, 17.828], [5.863, 9.703, 15.33], [9.878, 6.398, 16.02], [4.534, 5.378, 13.134], [2.762, 8.033, 14.284], [10.834, 0.534, 15.859], [4.674, 8.823, 17.737], [4.529, 5.144, 15.95], [3.038, 3.518, 15.902], [3.582, 1.662, 14.728], [8.035, 8.775, 17.756], [1.187, 4.924, 15.922], [8.331, 4.838, 15.763], [1.15, 3.481, 17.94], [8.708, 10.012, 12.91]]}, "run_times": ["melt and quench of 2 cells with the learned potential PET-MAD, 64 runs (159 atoms): 2,047 to 5,089 s each on 4 vCPUs (AMD EPYC, Intel Xeon).", "r²SCAN relaxation, 128 runs (159 atoms): 94 to 1,174 s each on 16 vCPUs (AMD EPYC, Intel Xeon).", "HSE06 single point, 4 runs (159 atoms): 416 to 817 s each on 16 vCPUs (AMD EPYC, Intel Xeon)."]}